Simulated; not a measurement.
{"formula": "CuAlS2", "space_group": "P-4m2", "property": "piezoelectric response", "method": {"name": "r²SCAN, from the Berry phases and stresses of strained cells, the Born charges and the vibrations at Γ, at 0 K", "program": "dft", "known_error": "In our tests of r²SCAN on three crystals like wurtzite, d₃₃ was 2 to 20% from the measured one, and a soft crystal's coefficients, or those whose electrons' and atoms' parts largely cancel, can be much further off."}, "notes": ["The coefficients are the independent ones of one domain, in Voigt's notation, with x along a and y in the plane of a and b. e is for a held strain, and d for a free crystal.", "The remaining notes are on the crystal's structure and ground state.", "r²SCAN puts Cu's and Ag's filled d levels too high, so such a compound's gap is typically 0.6 to 1.1 eV too narrow, and can close."], "caution": "Some of these results are doubtful; see the notes after them.", "structure": {"cell": {"a": 3.709, "c": 5.326}, "sites": [["Cu", "1a", 0, 0, 0], ["Al", "1c", 0.5, 0.5, 0.5], ["S", "2g", 0, 0.5, 0.2529]], "relaxed_in": "r²SCAN", "starting_structure": "a calculated one from the Open Quantum Materials Database"}, "values": {"largest_longitudinal_e_C_per_m2": 0.11, "largest_longitudinal_d_pC_per_N": 1.1, "largest_shear_d_pC_per_N": 2.2, "size_of_hydrostatic_d_pC_per_N": 0.0, "largest_longitudinal_g_mV_m_per_N": 14.9, "largest_thickness_coupling_k2_percent": 0.1, "largest_shear_thickness_coupling_k2_percent": 0.3, "largest_clamped_film_e31f_C_per_m2": 0.12, "largest_harvesting_figure_GPa": 0.2, "e_C_per_m2": {"e15": -0.08, "e31": -0.12}, "d_pC_per_N": {"d15": -1.6, "d31": -1.1}, "elastic_constants_GPa": {"C11": 158, "C12": 45.1, "C13": 71.8, "C33": 117, "C44": 49.4, "C66": 21.8}}, "ground_state": {"method": "r²SCAN", "program": "dft", "energy_above_hull_meV_per_atom": 13, "magnetic_order": "none"}, "notes_on_the_results": {"notes": ["The longitudinal e is largest in size along (x, y, z) = (0.82, 0.00, 0.58), at −0.11 C/m². Of that, +0.65 comes from the electrons with the atoms held, and −0.76 from the atoms' shifts, to which the vibration at 420 cm⁻¹ (50% Al and 50% S, by kinetic energy) gives −0.41.", "A plate's most nearly longitudinal thickness vibration has a coupling k² of up to 0.1%, with the plate's normal along (x, y, z) = (0.80, 0.00, 0.61). Along it, the static permittivity with the cell held is 8.0, and the stiffness against stretching is 158 GPa. A shear thickness vibration's k² is up to 0.3%, with the normal along (x, y, z) = (0.49, 0.49, 0.73). Its motion is along (x, y, z) = (0.71, −0.71, 0.00), with an e of 0.10 C/m² in size and a stiffness at zero field of 52.8 GPa. The static permittivity along that normal is 7.9.", "In a film that its substrate holds in the plane, the transverse coefficient e₃₁,f, which is the charge on its faces for a stretch in the plane, is up to 0.12 C/m² in size, with the film's normal along c. With that normal, e₃₁,f is −0.12 C/m² for a stretch along (x, y, z) = (1.00, 0.00, 0.00), against +0.12 for one across that. Of the −0.12, +0.53 comes from the electrons with the atoms held, and −0.65 from the atoms' shifts, to which the vibration at 457 cm⁻¹ (70% Al and 30% S, by kinetic energy) gives −0.51. The harvesting figure e₃₁,f²/ε is up to 0.2 GPa, with the normal along c, where the film's relative permittivity is 7.7.", "In size, the largest longitudinal d is 1.1 pC/N, along (x, y, z) = (0.82, 0.00, 0.58). The largest voltage coefficient g of a plate with electrodes on its faces, which is d over the free crystal's permittivity, both along its normal, is 14.9 mV m/N, along (x, y, z) = (0.81, 0.00, 0.58). The largest shear coefficient of any cut is 2.2 pC/N in size, with the field along c, and the shear in the plane normal to the field. The crystal isn't polar, so an equal pressure on all sides gives no polarisation.", "The electrons' and the atoms' parts largely cancel, so e and the figures that follow from it are rough.", "The remaining notes are on the crystal's structure and ground state.", "The crystal lies 13 meV per atom above another structure of this formula, a measured one (COD 9009930) in space group I-42d."]}, "run_times": {"this_property": ["r²SCAN DFPT Γ-point phonons, permittivity and Born charges with their ground state (4 atoms, 192 k-points, further k-points of its own for the field's response): 41 s on 4 vCPUs (AMD EPYC).", "r²SCAN single point with Berry-phase polarisation, 5 runs (4 atoms, 567 k-points): 10 to 24 s each on 4 vCPUs (AMD EPYC), summing to 85 s.", "Together these used 8.4 vCPU-minutes."]}}